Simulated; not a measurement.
{"formula": "Na2In(CO3)(PO4)", "space_group": "P2_1/m", "property": "spin–orbit splittings at the band edges", "method": {"name": "r²SCAN with spin–orbit coupling", "program": "dft", "known_error": "In our tests on 11 semiconductors with no atom heavier than tellurium, r²SCAN's split-off energies were typically 5% under the measured ones (in Carrier and Wei, arXiv:cond-mat/0403409), while its gaps are usually too narrow, and its spin splittings have had only one test against measurement (Sakano et al., arXiv:1205.3005)."}, "notes": ["The bands, and so the gap, were made self-consistent with spin–orbit coupling, with no atom moved.", "The crystal has an inversion, which with time reversal keeps every level twofold, so no band's spins are split.", "The remaining notes are on the crystal's structure and ground state.", "The gap in r²SCAN is typically 20 to 30% too narrow, by our tests."], "values": {"r²SCAN_gap_without_the_coupling_eV": 3.69, "r²SCAN_gap_with_the_coupling_eV": 3.7, "valence_top_at": "Γ", "conduction_bottom_at": "Γ", "valence_spin_splitting_meV": 0, "valence_spin_splitting_coefficient_α_eV_Å": 0, "conduction_spin_splitting_meV": 0, "conduction_spin_splitting_coefficient_α_eV_Å": 0}, "structure": {"cell": {"a": 5.211, "b": 6.726, "c": 9.098, "beta": 89.16}, "sites": [["Na", "4f", 0.2337, 0.0028, 0.2149], ["In", "2e", 0.2177, 0.25, 0.6345], ["C", "2e", 0.2752, 0.25, 0.921], ["P", "2e", 0.7172, 0.25, 0.4218], ["O", "2e", 0.048, 0.25, 0.8642], ["O", "2e", 0.3154, 0.25, 0.0558], ["O", "2e", 0.4178, 0.25, 0.4296], ["O", "2e", 0.4659, 0.25, 0.8237], ["O", "2e", 0.8159, 0.25, 0.5815], ["O", "4f", 0.1855, 0.5658, 0.6606]], "relaxed_in": "r²SCAN", "starting_structure": "a calculated one from the Materials Project"}, "ground_state": {"method": "r²SCAN", "program": "dft", "energy_above_hull_meV_per_atom": 20, "magnetic_order": "none"}, "notes_on_the_results": {"notes": ["Without the coupling, neither edge is a threefold level that lies clear of the other bands, so no split-off energy is given."]}, "run_times": {"this_property": ["r²SCAN+SOC single point with band energies (24 atoms, 36 k-points, with a search for the band edges over many further k-points): 27 s on 16 vCPUs (Intel Xeon)."]}}